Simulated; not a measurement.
{"formula": "Mg2Ag5Al", "space_group": "Pbam", "property": "orbital make-up of the electronic states", "method": {"name": "r²SCAN, with Löwdin's projections of the states", "program": "our DFT code", "known_error": "In our tests on 61 crystals, our DFT code and VASP agreed within 0.05 eV on a centre and 1 point on a share nine times in ten, but another choice of orbitals often changes a share by 10 to 60% of itself, and typically moves a centre by 0.1 eV, or by 0.3 for an early metal's d and 0.7 for a metal's p."}, "notes": ["Our DFT code projects the states on free atoms' orbitals, made orthogonal by Löwdin's method, and our own script averages over energy, so counts and shares are approximate.", "A shell's centre is the mean energy of the middle 80% of its filled states, over all its element's atoms, and its marks are the means around their 10% and 90% points. Its count includes its share of the bonds, so a formally empty shell has one too.", "Energies are from the Fermi level, and states are counted down to −12 eV, or −17 for Al 3p. A shell may have gaps between its marks, so its centre is a mean and needn't be a level. Weight in a distant band can pull a mark far out, and the centre too.", "Densities of states are of both spins, and are converged to about 5%, except beside narrow peaks and in dips. Those at the Fermi level are averaged over about 0.1 eV, so beside a steep edge they take in its tail."], "caution": "Some of these results are doubtful; see the notes after them.", "values": {"filled_shells": {"Ag 4d": {"electrons_per_atom": 9.8, "centre_eV": -5.41, "lower_mark_eV": -6.4, "upper_mark_eV": -4.3}, "Al 3p": {"electrons_per_atom": 3.0, "centre_eV": -3.34, "lower_mark_eV": -6.6, "upper_mark_eV": -0.6}}, "states_at_the_fermi_level_per_eV_per_atom": 0.25, "mean_states_per_eV_per_atom_in_ranges_from_the_fermi_level": {"−1.5 to 0 eV": 0.29, "−0.3 to 0 eV": 0.27, "0 to 0.3 eV": 0.25, "0 to 1.5 eV": 0.24}, "shares_at_the_fermi_level_percent": {"Al 3p": 22, "Ag 4d": 9, "the rest": 69}, "states_at_the_fermi_level_per_eV_per_atom_of_its_element": {"Ag 4d": 0.035, "Al 3p": 0.44}}, "structure": {"cell": {"a": 5.657, "b": 11.169, "c": 4.35}, "sites": [["Mg", "4g", 0.186, 0.1346, 0], ["Ag", "2b", 0, 0, 0.5], ["Ag", "4g", 0.1879, 0.3893, 0], ["Ag", "4h", 0.073, 0.7441, 0.5], ["Al", "2d", 0, 0.5, 0.5]], "relaxed_in": "r²SCAN", "starting_structure": "a calculated one from the Alexandria database"}, "ground_state": {"method": "r²SCAN", "program": "our DFT code", "energy_above_hull_meV_per_atom": 10, "magnetic_order": "none"}, "notes_on_the_results": {"notes": ["Within 1.5 eV of the Fermi level the density of states, per eV and atom and averaged over about 0.1 eV, is highest (0.33) at −1.45 eV. Within 1.5 eV of the Fermi level it is lowest (0.18) at +0.95 eV.", "The rest of the states lies in shells that aren't named, such as most elements' outer s, or in no orbital, as between the atoms. At the Fermi level it is so large that the named shells are a poor description. Most metals' empty p shells aren't projected on, so their neighbours' counts and shares take in part of that weight."]}, "run_times": {"this_property": ["Our DFT code, r²SCAN single point with density of states (16 atoms, 224 k-points, 1,080-point k-mesh for the density of states): 86 s on 16 vCPUs (AMD EPYC)."]}}